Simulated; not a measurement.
{"formula": "BaPbF6", "space_group": "R-3", "property": "point defect", "of": {"defect": "Pb vacancy"}, "method": {"name": "r²SCAN supercell at one k-point, searched from several starting structures in PBEsol, corrected for its size, and set against HSE06's band edges", "program": "VASP 6.6.1, with our DFT code for the band edges and the permittivity, and pydefect 0.10.1 for the correction"}, "notes": ["Charges from +4 to −4 were calculated, in a supercell of 64 atoms whose images lie 10.0 Å apart. There, at one mean-value k-point, away from Γ, VASP relaxed 46 defect structures with PBEsol, and then, with r²SCAN, the best at each charge that the defect held. A relaxation stops, often at its first step in the second functional, once it is predicted to gain under 4 meV more in the first or 8 meV in the second, and that gain is counted. One that runs out of steps may have up to 50 meV left. The size correction (after Kumagai and Oba) uses a static permittivity of 9.2 to 9.9 by axis.", "Each charge's spin was chosen at a k-point that splits degenerate levels, and in PBEsol unless another came close there, so a higher one may be the true one. Only the nearest neighbours are listed, so longer bonds may be left out.", "The remaining notes are on the crystal's structure and ground state.", "The gap of a halide in r²SCAN is typically 25 to 35% too narrow, by our tests."], "caution": "Some of these results are doubtful; see the notes after them.", "structure": {"cell": {"a": 7.449, "c": 7.517}, "sites": [["Ba", "3a", 0, 0, 0], ["Pb", "3b", 0, 0, 0.5], ["F", "18f", 0.059, 0.2379, 0.6768]], "relaxed_in": "r²SCAN", "starting_structure": "a calculated one from the Materials Cloud three-dimensional crystals database, as copied in the data set Massive Atomic Diversity"}, "values": {"stable_charges": null, "transition_levels": null, "formation_energy_with_fermi_level_at_valence_band_top_eV": null, "formation_energy_with_fermi_level_in_mid_gap_eV": null}, "ground_state": {"method": "r²SCAN", "program": "our DFT code", "energy_above_hull_meV_per_atom": 0, "magnetic_order": "none"}, "notes_on_the_results": {"notes": ["The band edges are HSE06's, by our DFT code, 5.4 eV apart. Aligned by the mean electrostatic potential, HSE06's valence-band top lies 0.98 eV below r²SCAN's, and its conduction-band bottom 0.37 eV above r²SCAN's, whose gap is 4.01 eV with the supercell's settings. These values leave out spin–orbit coupling, which widens the ground state's gap by 0.02 eV. Unless it is said below, a deep level stays put while those edges move, so its depth changes by that edge's shift.", "The defect's levels aren't settled, since at a charge of +4, +1, 0, −1 and −2 a run didn't finish or didn't settle, and at a charge of +2 the whole cell rearranged.", "The study goes on without counting those runs of the defect, so none of the numbers below is settled. That leaves no calculated state at a charge of +1, though one there may be stable. It may lie far lower, so any formation energy below may be far too high, and any charge beyond those that were calculated is a guess. As the Fermi level rises through the gap, the defect's charge goes from +3 to +2, then 0, then −1, then −2, then −3, then −4. (+3/+2) lies 0.41 eV above the valence-band top and 4.95 eV below the conduction-band bottom. (+2/0) isn't settled: at a charge of +1, a state that holds its electron may be missing. Whatever that state's energy, the charges +2 and 0 cross 1.87 eV above the valence-band top and 3.49 eV below the conduction-band bottom. The charge of 0 may not be stable at all, since the state at a charge of +1 may lie lower. (0/−1) lies 2.40 eV above the valence-band top and 2.96 eV below the conduction-band bottom. (−1/−2) lies 2.95 eV above the valence-band top and 2.41 eV below the conduction-band bottom. (−2/−3) lies 3.27 eV above the valence-band top and 2.09 eV below the conduction-band bottom. (−3/−4) lies 4.16 eV above the valence-band top and 1.20 eV below the conduction-band bottom.", "At a charge of −4, one F atom nearby moves 1.0 Å away from the site, and then has 1 Pb at 2.19 Å, 3 F at 2.47 to 2.58 Å and 2 Ba at 2.77 to 2.83 Å, while 2 other F atoms move 1.0 Å away from the site. At a charge of −3, with one unpaired electron and 98% of the atoms' spin on two F, one F atom nearby moves 1.0 Å away from the site, and then has 1 Pb at 2.19 Å, 3 F at 2.48 to 2.57 Å and 2 Ba at 2.75 to 2.86 Å, while 3 other F atoms move 0.7 to 1.0 Å. At a charge of −2, one F atom nearby moves 1.3 Å towards the site, and then has 1 F at 1.42 Å, while 4 other F atoms move 0.7 to 1.0 Å. At a charge of −1, with one unpaired electron and 71% of the atoms' spin on one F, one F atom nearby moves 1.9 Å, into the empty site, and then has 2 F at 1.71 Å, while 2 other F atoms move 1.0 Å away from the site. At a charge of 0, one F atom nearby moves 1.7 Å, and then has 1 F at 1.54 Å, while 4 other F atoms move 1.0 to 1.6 Å, and 4 atoms have between them formed 2 F–F bonds of 1.50 to 1.54 Å.", "Formation energy, not settled: 6.19 eV with the Fermi level in mid-gap (2.31 eV at the valence-band top and −2.20 eV at the conduction-band bottom), under the conditions of growth that favour the defect most, with a chemical potential, counted from the element at 0 K, of −6.40 eV for Pb, in equilibrium with F₂ gas at 1000 K and 1 bar and solid Ba₂PbF₈ (structure by analogy). Under the conditions that favour it least, it costs 1.59 eV more. Where the energy is below zero, the defect would form until it had moved the Fermi level.", "At a charge of −2 the defect can capture a hole from the valence-band top, which frees 2.95 eV. Its luminescence isn't settled, since its levels aren't, so these numbers are only for information. The atoms then move, by 12.9 amu^½ Å in mass-weighted distance, and give 1.24 eV to phonons, so the emission peaks at 1.71 eV. Of that relaxation, 0.47 eV is the correction for the cell's size, mostly for the ions' polarisation beyond it. The motion and its forces are only those within the cell. By the forces that set off that motion, the phonons' mean energy is 15 meV, and so the Huang–Rhys factor is 84. That makes the band 0.32 eV wide at half its height in the cold, and 0.60 eV at 300 K. The two states' parabolas cross 0.59 eV up, which is the classical barrier to capture without light. Any error in HSE06's gap passes into these energies.", "At a charge of +4, +2, +1, 0, −1 and −2 at least one starting structure didn't settle, or rearranged the whole cell, and is left out. At a charge of −2 or above, the vacancy's holes can bond the anions around it in many ways. So further starting structures brought those anions together, or moved one towards the empty site. The most promising new structures, if any, were also relaxed in r²SCAN, and count where it finds them clearly lower. A still lower one isn't ruled out. The spin isn't settled, since with two unpaired electrons the charge of −2 lies only about 0.05 eV higher than with none.", "These further numbers aren't settled. Another state at a charge of +2 isn't counted, since the whole cell rearranged. If it is counted, then by r²SCAN's own states, at +4, +3, +2, 0, −1, −2, −3 and −4, (+3/+2) lies 0.13 eV above the valence-band top, and (+2/0) lies 2.01 eV above the valence-band top."], "on_the_method": {"known_error": "This sort of defect wasn't checked systematically, but donors' levels deeper than 0.1 eV were 0.4 eV from measured ones on average, and anion vacancies' 0.6 eV; formation energies were 0.5 eV off for Schottky and Frenkel pairs, nearly all in halides, and a like calculation of neutral oxygen vacancies was 0.8 eV off."}}, "run_times": {"this_property": ["Our DFT code, r²SCAN single point (8 atoms, 81 k-points): 6 s on 4 vCPUs (AMD EPYC).", "Our DFT code, HSE06 single point with band energies (8 atoms, 54 k-points, bands at 2 k-points): 19 s on 16 vCPUs (AMD EPYC).", "Our DFT code, r²SCAN single point with band energies (8 atoms, 160 k-points, bands at 4 k-points): 8 s on 4 vCPUs (AMD EPYC).", "Our DFT code, r²SCAN DFPT Γ-point phonons, permittivity and Born charges with their ground state (8 atoms, 81 k-points, further k-points of its own for the field's response): 16 s on 16 vCPUs (AMD EPYC).", "pydefect, finite-size charge corrections, 42 runs: 1 to 4 s each on 4 vCPUs, summing to 90 s.", "Its runs, timed or not, include those on the perfect crystal, and any on an element, but not those behind its hull of competing phases."]}}